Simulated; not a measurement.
{"formula": "PdAu3Sn4", "space_group": "P2/c", "property": "orbital make-up of the electronic states", "method": {"name": "r²SCAN, with Löwdin's projections of the states", "program": "our DFT code", "known_error": "In our tests on 61 crystals, our DFT code and VASP agreed within 0.05 eV on a centre and 1 point on a share nine times in ten, but another choice of orbitals often changes a share by 10 to 60% of itself, and typically moves a centre by 0.1 eV, or by 0.3 for an early metal's d and 0.7 for a metal's p."}, "notes": ["Our DFT code projects the states on free atoms' orbitals, made orthogonal by Löwdin's method, and our own script averages over energy, so counts and shares are approximate.", "A shell's centre is the mean energy of the middle 80% of its filled states, over all its element's atoms, and its marks are the means around their 10% and 90% points. Its count includes its share of the bonds, so a formally empty shell has one too.", "Energies are from the Fermi level, and states are counted down to −12 eV, or −17 for Sn 5s and Sn 5p. A shell may have gaps between its marks, so its centre is a mean and needn't be a level. Weight in a distant band can pull a mark far out, and the centre too.", "Densities of states are of both spins, and are converged to about 5%, except beside narrow peaks and in dips. Those at the Fermi level are averaged over about 0.1 eV, so beside a steep edge they take in its tail.", "The rest of the states lies in shells that aren't named, such as most elements' outer s, or in no orbital, as between the atoms. Most metals' empty p shells aren't projected on, so their neighbours' counts and shares take in part of that weight.", "These states are calculated without spin–orbit coupling, which would split Au 5d and Sn 5p."], "structure": {"cell": {"a": 6.95, "b": 7.165, "c": 7.281, "beta": 106.54}, "sites": [["Pd", "2e", 0, 0.1809, 0.25], ["Au", "2e", 0, 0.5767, 0.25], ["Au", "2f", 0.5, 0.3287, 0.25], ["Au", "2f", 0.5, 0.9291, 0.25], ["Sn", "4g", 0.1925, 0.1163, 0.9641], ["Sn", "4g", 0.2899, 0.3687, 0.5357]], "relaxed_in": "r²SCAN", "starting_structure": "a calculated one from the Alexandria database"}, "values": {"filled_shells": {"Pd 4d": {"electrons_per_atom": 9.3, "centre_eV": -3.28, "lower_mark_eV": -5.0, "upper_mark_eV": -2.0}, "Au 5d": {"electrons_per_atom": 9.6, "centre_eV": -5.01, "lower_mark_eV": -6.2, "upper_mark_eV": -3.6}, "Sn 5s": {"electrons_per_atom": 1.7, "centre_eV": -7.08, "lower_mark_eV": -9.8, "upper_mark_eV": -1.6}, "Sn 5p": {"electrons_per_atom": 2.5, "centre_eV": -3.55, "lower_mark_eV": -7.3, "upper_mark_eV": -0.5}}, "states_at_the_fermi_level_per_eV_per_atom": 0.39, "mean_states_per_eV_per_atom_in_ranges_from_the_fermi_level": {"−1.5 to 0 eV": 0.38, "−0.3 to 0 eV": 0.37, "0 to 0.3 eV": 0.41, "0 to 1.5 eV": 0.4}, "shares_at_the_fermi_level_percent": {"Sn 5p": 62, "Sn 5s": 11, "Au 5d": 9, "Pd 4d": 6, "the rest": 13}, "states_at_the_fermi_level_per_eV_per_atom_of_its_element": {"Pd 4d": 0.19, "Au 5d": 0.091, "Sn 5s": 0.087, "Sn 5p": 0.49}}, "ground_state": {"method": "r²SCAN", "program": "our DFT code", "energy_above_hull_meV_per_atom": 76, "magnetic_order": "none"}, "notes_on_the_results": {"notes": ["Within 1.5 eV of the Fermi level the density of states, per eV and atom and averaged over about 0.1 eV, is highest (0.46) at +0.35 eV. Within 1.5 eV of the Fermi level it is lowest (0.35) at +0.85 eV."]}, "run_times": {"this_property": ["Our DFT code, r²SCAN single point with density of states (16 atoms, 150 k-points, 900-point k-mesh for the density of states): 2.4 min on 16 vCPUs (Intel Xeon)."]}}